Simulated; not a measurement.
{"formula": "HfZr2TiN4", "space_group": "P2/m", "property": "band gap", "method": {"name": "HSE06, without phonons or spin–orbit coupling", "program": "dft", "known_error": "In our tests HSE06 closed several narrow gaps, of up to 0.3 eV, and an optical one of 0.75 eV. A zero can also be false where the real crystal has a lower symmetry."}, "notes": ["The calculation keeps the crystal's symmetry, so it could miss a gap that needs orbitals or charges to order, or atoms to pair."], "values": {"band_gap_eV": 0.0}, "structure": {"cell": {"a": 5.489, "b": 3.178, "c": 5.515, "beta": 109.43}, "sites": [["Hf", "1a", 0, 0, 0], ["Zr", "1f", 0, 0.5, 0.5], ["Zr", "1g", 0.5, 0, 0.5], ["Ti", "1e", 0.5, 0.5, 0], ["N", "2m", 0.258, 0, 0.7634], ["N", "2n", 0.2497, 0.5, 0.2389]], "relaxed_in": "r²SCAN", "starting_structure": "a calculated one from the Alexandria database"}, "ground_state": {"method": "r²SCAN", "program": "dft", "energy_above_hull_meV_per_atom": 60, "band_gap_eV": 0.0, "band_gap_with_spin_orbit_eV": 0.0, "magnetic_order": "none"}, "run_times": {"this_property": ["HSE06 single point with band energies (8 atoms, 150 k-points, bands at 14 k-points): 15 s on 16 vCPUs (AMD EPYC).", "HSE06 single point (8 atoms, 150 k-points): 13 s on 16 vCPUs (AMD EPYC).", "Together these used 7.5 vCPU-minutes."]}}